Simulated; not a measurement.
{"series": "Knocking Hf, kicked with all its shared ligands, off a rearranged form of bare monoclinic HfO₂(001), along the normal, after a modification (3 in the cell, or 2.8 per nm²)", "what_changes": "the modifier, and with it the site", "about": "These values are gathered from the members' own records, and the series may have further members that aren't given here. A pair of members is compared in the methods that have both. The methods disagree on it if two put it in opposite orders, each by more than any stated margin, and it's otherwise too close to tell if one is within that margin. Signs are counted likewise. A percentage is null where the mean size is within the margin. Agreement between methods doesn't show that they're right.", "quantities": [{"quantity": "the least kick that takes it off, in eV", "methods_and_checks": ["Molecular dynamics in r²SCAN in VASP, on few k-points, with each threshold found to within 3%. Where surfaces are compared, each has one site, chosen for its few bonds to the host, and beside a foreign atom if any is. It needn't be the easiest site. A group's atoms all get the same velocity, and the threshold for a recoil of just one of them could be quite different. A sample was searched again in other functionals. Three thresholds in r²SCAN were checked against electron-beam damage. A threshold's largest part is the energy to free an atom, which was checked by 24 elements' cohesive energies, without zero-point or spin–orbit terms. In r²SCAN those are a mean of 0.36 eV (6%) off, and the differences between elements 0.51 eV (25%), of which 94% have the right sign. The three thresholds meet the marks that were set beforehand, and those differences miss theirs, of 20%. Neither check has a surface of this sort, so it's unchecked."], "members": [{"member": "O replaced by 2 Br: HfBr₂ from atom 87, with 5 bonds to Hf and O", "note": "HfBr₂O leaves. Its own record lists doubts.", "r²SCAN": 11.5}, {"member": "O replaced by 2 Cl: HfCl₂ from atom 86, with 5 bonds to Hf and O", "note": "HfCl₂O leaves. After a weaker kick it comes back while moving fast sideways, and might then bounce off. Its own record lists doubts.", "r²SCAN": 11.2}, {"member": "O replaced by 2 F: HfF₃ from atom 82, with 7 bonds to Hf and O", "note": "Its own record lists doubts.", "r²SCAN": 29.4}, {"member": "O replaced by S: HfS₂ from atom 87, with 7 bonds to Hf and O", "note": "HfOS leaves. After a weaker kick it comes back while moving fast sideways, and might then bounce off. Its own record lists doubts.", "r²SCAN": 18.7}]}, {"quantity": "the frozen removal energy, in eV", "methods_and_checks": ["In VASP, on few k-points. The energy to take the kicked atoms far away with every atom frozen, theirs and the slab's, as single points on the r²SCAN structure. The slab and the free atoms are each neutral, and each the lowest that a few starting spins led to. The other methods start from r²SCAN's electronic states, and only rVV10 has long-range dispersion. Nothing relaxes, so it's more than a desorption energy. It can't be measured."], "members": [{"member": "O replaced by 2 Br: HfBr₂ from atom 87, with 5 bonds to Hf and O", "note": "Its own record lists doubts.", "r²SCAN": 14.81, "r²SCAN+rVV10": 15.4, "PBEsol": 14.83, "RPBE": 12.54, "HSE06": 14.61}, {"member": "O replaced by 2 Cl: HfCl₂ from atom 86, with 5 bonds to Hf and O", "note": "Its own record lists doubts.", "r²SCAN": 14.94, "r²SCAN+rVV10": 15.46, "PBEsol": 15.08, "RPBE": 12.82, "HSE06": 14.7}, {"member": "O replaced by 2 F: HfF₃ from atom 82, with 7 bonds to Hf and O", "note": "Its own record lists doubts.", "r²SCAN": 16.31, "r²SCAN+rVV10": 16.86, "PBEsol": 15.55, "RPBE": 13.06, "HSE06": 16.13}, {"member": "O replaced by S: HfS₂ from atom 87, with 7 bonds to Hf and O", "note": "Its own record lists doubts.", "r²SCAN": 21.97, "r²SCAN+rVV10": 22.57, "PBEsol": 21.45, "RPBE": 18.85, "HSE06": 21.85}], "agreement": {"margin": 0.1, "all methods": {"on_each_member's_sign": {"agree": 4, "disagree": 0}, "on_each_pair's_order": {"agree": 5, "disagree": 0, "too_close_to_tell": 1}}, "r²SCAN+rVV10 against r²SCAN": {"on_each_member's_sign": {"agree": 4, "disagree": 0}, "on_each_pair's_order": {"agree": 5, "disagree": 0, "too_close_to_tell": 1}, "mean_difference": 0.565, "mean_absolute_difference_as_percent_of_the_mean_size": 3.3, "mean_absolute_difference_in_changes_between_members_as_percent_of_their_mean_size": 1.2}, "PBEsol against r²SCAN": {"on_each_member's_sign": {"agree": 4, "disagree": 0}, "on_each_pair's_order": {"agree": 6, "disagree": 0}, "mean_difference": -0.28, "mean_absolute_difference_as_percent_of_the_mean_size": 2.1, "mean_absolute_difference_in_changes_between_members_as_percent_of_their_mean_size": 14.2}, "RPBE against r²SCAN": {"on_each_member's_sign": {"agree": 4, "disagree": 0}, "on_each_pair's_order": {"agree": 6, "disagree": 0}, "mean_difference": -2.69, "mean_absolute_difference_as_percent_of_the_mean_size": 15.8, "mean_absolute_difference_in_changes_between_members_as_percent_of_their_mean_size": 18.6}, "HSE06 against r²SCAN": {"on_each_member's_sign": {"agree": 4, "disagree": 0}, "on_each_pair's_order": {"agree": 5, "disagree": 0, "too_close_to_tell": 1}, "mean_difference": -0.185, "mean_absolute_difference_as_percent_of_the_mean_size": 1.1, "mean_absolute_difference_in_changes_between_members_as_percent_of_their_mean_size": 1.7}}}]}